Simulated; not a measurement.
{"material": "amorphous Si₆₆Al₂₂La₁₂ oxide", "family": "silicate glasses and oxynitrides", "design": {"base": "Si", "second": "La", "second_percent": 12, "third": "Al", "third_percent": 22, "fourth": null, "fourth_percent": 0, "nitrogen": 0}, "nominal_atomic_percent": {"Al": 7.77, "La": 4.24, "O": 64.66, "Si": 23.32}, "method": "One cell of this glass, which learned potentials quenched from the melt and DFT then relaxed. One cell's values scatter about the glass's. Springs kept the hot anions from pairing. So fast a quench leaves more disorder than a real glass has, and the composition may really crystallise or unmix. VASP then calculated the cells in r²SCAN+rVV10 at one k-point, without spin. A cell counts as relaxed if no force is over 0.15 eV/Å. A learned potential proposes how the ions follow a strain or a field, and directions in which it slides are pinned. That can leave one cell's modulus a fifth too high. The moduli are Voigt's averages, an upper bound. Neighbours are counted within 1.32 times the cation's usual distance to its three nearest anions, and their means are over the cations. The mean bond length averages each kind of bond's median. The formation energy is from the elements' crystals and molecules, whose runs had their own cutoff and k-meshes, with no correction. The electrons' responses are plain r²SCAN's. The spectrum is of independent electrons on a finer mesh, with the empty bands raised by HSE06's shift. Tauc's line is fitted where α is 30,000 to 200,000 per cm, and no gap is given where it ends well below the cells' lowest transitions. The index is at 633 nm, from ε∞ in a finite field, with that spectrum's dispersion.", "check_against_measurements": {"summary": "Against measurements on dense films and bulk glasses of oxides and oxynitrides, this method's mean error, and its root-mean-square error in a change, were: density 1% low and 5% (45 cases); Young's modulus 18% low and 21% (29 cases); index 1% high and 3% (34 cases); dielectric constant κ 3% low and 37% (76 cases); Tauc gap 13% low and 23% (31 cases, and 1 with no value). Over amorphous materials of all sorts, they were 1% high and 2% for 50 bond lengths, and 1% high and 13% for 53 coordination numbers. No formation energy or thermal conductivity was compared.", "properties": {"density": {"bar": "met", "least_change_taken_as_resolved": "12%"}, "Young's modulus": {"bar": "missed, with an error in a change of 21% (23% among films), against a bar of 11% and 64% for predicting no change", "least_change_taken_as_resolved": "26%"}, "refractive index": {"bar": "missed, with an error in a change of 4.1% among films, against a bar of 3.5% and 19% for predicting no change", "least_change_taken_as_resolved": "7%"}, "dielectric constant κ": {"bar": "missed, with an error in a change of 37% (45% among films), against a bar of 15% and 90% for predicting no change", "least_change_taken_as_resolved": "57%"}, "Tauc gap": {"bar": "missed, with an error in a change of 23%, against a bar of 9% and 39% for predicting no change", "least_change_taken_as_resolved": "26%"}, "mean bond length": {"bar": "missed, with an error in a change of 2.7% among films, against a bar of 2% and 22% for predicting no change", "least_change_taken_as_resolved": "4%"}, "mean coordination number": {"bar": "missed, with an error in a change of 13% (15% among films), against a bar of 10% and 69% for predicting no change", "least_change_taken_as_resolved": "17%"}}}, "atoms_in_the_cell": {"Al": 8, "La": 4, "O": 66, "Si": 24}, "density_g_per_cm3": 2.977, "mean_coordination": 4.306, "mean_bond_length_angstrom": 1.823, "formation_energy_ev_per_atom": -3.116, "failures": ["It gave no elastic constants. They came out unstable, which this method's noise can cause."], "structure_from_the_learned_potential": {"cubic_cell_side_angstrom": 11.19, "positions_angstrom": {"Al": [[6.139, 7.737, 1.316], [1.565, 3.707, 7.679], [10.605, 10.472, 0.973], [2.969, 9.031, 8.434], [7.307, 3.98, 4.808], [9.787, 10.113, 3.545], [8.691, 4.34, 8.506], [4.523, 2.564, 0.103]], "La": [[4.857, 2.636, 7.266], [1.277, 0.833, 8.929], [3.917, 7.143, 3.784], [3.832, 10.184, 0.488]], "O": [[5.59, 6.281, 2.133], [2.723, 0.419, 4.949], [2.547, 8.753, 2.002], [5.626, 9.058, 2.469], [2.981, 6.372, 10.209], [4.819, 5.198, 7.994], [4.406, 4.704, 3.606], [0.314, 3.49, 6.438], [2.823, 10.297, 9.699], [10.295, 10.399, 5.119], [2.864, 9.873, 6.901], [2.709, 2.731, 3.607], [7.041, 10.143, 10.779], [9.107, 4.089, 5.291], [9.132, 2.902, 7.62], [4.412, 8.137, 8.885], [2.019, 5.351, 7.899], [9.649, 9.601, 11.065], [5.603, 6.021, 10.315], [4.464, 6.698, 5.81], [7.243, 1.503, 2.578], [6.695, 2.336, 5.006], [4.746, 3.423, 9.802], [8.749, 8.763, 3.692], [8.516, 8.453, 6.479], [2.836, 1.911, 0.239], [6.497, 8.256, 4.759], [8.378, 6.433, 4.895], [6.727, 10.857, 4.249], [0.021, 9.627, 2.483], [4.814, 1.18, 3.464], [2.627, 2.272, 7.901], [0.193, 4.198, 0.547], [7.692, 7.904, 0.626], [6.577, 9.623, 7.806], [6.618, 6.993, 7.458], [2.566, 0.482, 2.323], [6.331, 4.773, 6.002], [5.624, 0.597, 6.754], [6.996, 4.337, 3.151], [0.431, 5.971, 9.886], [9.491, 4.434, 10.011], [0.704, 2.271, 2.101], [10.974, 4.617, 3.071], [4.75, 8.057, 0.252], [4.333, 9.585, 4.619], [5.127, 3.645, 1.317], [8.253, 8.278, 9.218], [0.752, 7.169, 3.109], [9.884, 1.625, 5.431], [0.651, 3.345, 9.255], [2.071, 5.304, 4.177], [10.893, 0.229, 7.517], [10.921, 6.075, 5.271], [7.012, 4.172, 8.881], [9.416, 2.829, 1.874], [9.237, 5.642, 7.393], [9.469, 0.141, 2.152], [1.854, 9.082, 4.496], [0.733, 0.3, 0.39], [3.388, 3.748, 5.915], [1.645, 7.932, 8.548], [6.964, 0.846, 8.951], [8.322, 0.059, 6.793], [5.445, 1.008, 11.156], [8.133, 1.282, 0.144]], "Si": [[5.551, 5.989, 6.753], [5.611, 4.661, 2.444], [7.502, 8.303, 7.775], [9.864, 0.216, 6.297], [5.611, 4.726, 9.354], [6.902, 0.556, 10.532], [0.525, 5.773, 3.909], [8.558, 1.488, 1.689], [9.459, 5.66, 5.835], [2.908, 10.045, 5.343], [10.003, 2.969, 6.294], [4.4, 7.13, 10.125], [1.754, 6.419, 9.062], [8.208, 8.944, 10.707], [5.853, 9.536, 4.01], [10.881, 3.522, 1.884], [1.298, 8.701, 2.983], [8.111, 8.03, 4.961], [3.214, 1.214, 3.649], [11.069, 4.476, 10.157], [1.679, 1.362, 1.226], [6.885, 11.185, 7.517], [6.382, 1.228, 3.913], [3.13, 4.062, 4.416]]}}, "structure_relaxed_by_dft": {"cubic_cell_side_angstrom": 11.174, "positions_angstrom": {"Al": [[6.136, 7.724, 1.321], [1.584, 3.707, 7.645], [10.591, 10.45, 0.97], [2.972, 9.028, 8.427], [7.306, 3.978, 4.809], [9.768, 10.102, 3.533], [8.68, 4.331, 8.492], [4.509, 2.565, 0.112]], "La": [[4.85, 2.62, 7.274], [1.256, 0.849, 8.948], [3.901, 7.13, 3.766], [3.848, 10.171, 0.481]], "O": [[5.583, 6.274, 2.14], [2.699, 0.425, 4.953], [2.553, 8.754, 1.994], [5.627, 9.051, 2.46], [2.987, 6.348, 10.208], [4.806, 5.191, 7.985], [4.412, 4.697, 3.625], [0.33, 3.49, 6.404], [2.839, 10.31, 9.677], [10.283, 10.379, 5.108], [2.868, 9.835, 6.888], [2.706, 2.735, 3.603], [7.021, 10.127, 10.755], [9.1, 4.088, 5.288], [9.134, 2.898, 7.605], [4.407, 8.119, 8.874], [2.02, 5.354, 7.887], [9.633, 9.594, 11.038], [5.611, 6.012, 10.298], [4.441, 6.695, 5.802], [7.212, 1.488, 2.559], [6.722, 2.329, 5.007], [4.74, 3.417, 9.794], [8.738, 8.744, 3.671], [8.503, 8.443, 6.461], [2.827, 1.925, 0.256], [6.479, 8.235, 4.75], [8.367, 6.419, 4.886], [6.732, 10.834, 4.256], [0.018, 9.614, 2.474], [4.809, 1.179, 3.484], [2.624, 2.263, 7.911], [0.206, 4.15, 0.54], [7.685, 7.882, 0.62], [6.554, 9.608, 7.78], [6.605, 6.978, 7.445], [2.571, 0.474, 2.328], [6.317, 4.77, 5.988], [5.597, 0.587, 6.712], [7.0, 4.327, 3.15], [0.437, 5.959, 9.886], [9.47, 4.427, 10.003], [0.694, 2.251, 2.125], [10.958, 4.615, 3.067], [4.754, 8.045, 0.257], [4.323, 9.578, 4.604], [5.105, 3.643, 1.33], [8.234, 8.266, 9.195], [0.76, 7.163, 3.105], [9.867, 1.624, 5.407], [0.64, 3.349, 9.216], [2.073, 5.297, 4.173], [10.868, 0.242, 7.508], [10.914, 6.081, 5.27], [7.0, 4.156, 8.846], [9.394, 2.824, 1.872], [9.226, 5.636, 7.392], [9.448, 0.138, 2.139], [1.844, 9.081, 4.483], [0.737, 0.296, 0.398], [3.364, 3.741, 5.931], [1.648, 7.931, 8.57], [6.92, 0.848, 8.921], [8.301, 0.067, 6.772], [5.433, 1.012, 11.149], [8.12, 1.287, 0.124]], "Si": [[5.531, 5.982, 6.738], [5.609, 4.656, 2.454], [7.485, 8.29, 7.754], [9.847, 0.217, 6.28], [5.607, 4.716, 9.338], [6.882, 0.557, 10.507], [0.53, 5.769, 3.906], [8.534, 1.484, 1.679], [9.454, 5.659, 5.831], [2.903, 10.03, 5.335], [10.001, 2.965, 6.273], [4.403, 7.116, 10.117], [1.759, 6.412, 9.061], [8.193, 8.927, 10.686], [5.844, 9.522, 4.005], [10.862, 3.509, 1.891], [1.3, 8.695, 2.972], [8.094, 8.015, 4.942], [3.208, 1.217, 3.656], [11.051, 4.465, 10.146], [1.677, 1.358, 1.24], [6.859, 11.168, 7.485], [6.383, 1.221, 3.918], [3.129, 4.06, 4.425]]}}, "run_times": ["melt and quench on the learned potential PET-MAD-S 1.6 (with VASP's single points, to correct its pressure), 6 runs (99 to 102 atoms): 3,065 to 5,048 s each on 4 vCPUs (Intel Xeon).", "r²SCAN+rVV10 relaxation in VASP, 6 runs (99 to 102 atoms): 400 to 769 s each on 16 vCPUs (AMD EPYC).", "r²SCAN response to a field in VASP, 4 runs (99 to 102 atoms): 812 to 1,872 s each on 16 vCPUs (AMD EPYC, Intel Xeon).", "r²SCAN+rVV10 force constants in VASP, 4 runs (99 to 102 atoms): 610 to 1,129 s each on 16 vCPUs (AMD EPYC).", "r²SCAN+rVV10 elastic constants in VASP, 5 runs (99 to 102 atoms): 826 to 1,366 s each on 16 vCPUs (AMD EPYC, Intel Xeon).", "HSE06 levels in VASP, 4 runs (99 to 102 atoms): 158 to 233 s each on 16 vCPUs (AMD EPYC, Intel Xeon).", "r²SCAN optical spectrum in VASP, 4 runs (99 to 102 atoms): 458 to 784 s each on 16 vCPUs (AMD EPYC, Intel Xeon).", "r²SCAN response to a field in VASP (again, by damped steps, as the Born charges had missed their sum rule) (99 atoms): 1,349 s on 16 vCPUs (Intel Xeon).", "r²SCAN+rVV10 elastic constants in VASP, with no result: 1,420 s on 16 vCPUs (Intel Xeon)."]}